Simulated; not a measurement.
{"formula": "BaSrAuI", "space_group": "R3m", "property": "spin–orbit splittings at the band edges", "method": {"name": "r²SCAN with spin–orbit coupling", "program": "dft", "known_error": "In our tests on 11 semiconductors with no atom heavier than tellurium, r²SCAN's split-off energies were typically 5% under the measured ones (in Carrier and Wei, arXiv:cond-mat/0403409), while its gaps are usually too narrow, and its spin splittings have had only one test against measurement (Sakano et al., arXiv:1205.3005)."}, "notes": ["The bands, and so the gap, were made self-consistent with spin–orbit coupling, with no atom moved.", "The remaining notes are on the crystal's structure and ground state.", "With spin–orbit coupling a gap in r²SCAN+rVV10 is usually too narrow, so it needn't be nearer the real one than the gap without."], "caution": "The crystal's structure or ground state is in some doubt; see the notes after the results.", "structure": {"cell": {"a": 4.559, "c": 25.692}, "sites": [["Ba", "3a", 0, 0, 0], ["Sr", "3a", 0, 0, 0.1968], ["Au", "3a", 0, 0, 0.596], ["I", "3a", 0, 0, 0.4331]], "relaxed_in": "r²SCAN+rVV10", "starting_structure": "a calculated one from the Alexandria database"}, "values": {"r²SCAN_gap_without_the_coupling_eV": 0.11, "r²SCAN_gap_with_the_coupling_eV": 0.0}, "ground_state": {"method": "r²SCAN+rVV10", "program": "dft", "energy_above_hull_meV_per_atom": 35, "magnetic_order": "none"}, "notes_on_the_results": {"notes": ["With the coupling any gap is under 0.05 eV in this functional, so there are no band edges to tell of.", "HSE06 with the coupling keeps a gap, of 0.07 eV.", "The remaining notes are on the crystal's structure and ground state.", "In r²SCAN+rVV10, a gap as narrow as this crystal's is often half the real one, or less.", "Spin–orbit coupling takes the ground state's density of states at the Fermi level from 0.00 to 0.04 per eV per atom."]}, "run_times": {"this_property": ["r²SCAN single point, 2 runs (4 atoms): 7 s (64 k-points) and 10 s (256 k-points) on 4 vCPUs (Intel Xeon).", "r²SCAN single point with band energies, 4 runs (4 atoms, 196 k-points): from 11 s (bands at 1 k-point) to 26 s (bands at 99 k-points) on 4 vCPUs (Intel Xeon), summing to 77 s.", "r²SCAN+SOC single point with band energies (4 atoms, 108 k-points, with a search for the band edges over many further k-points): 21 s on 16 vCPUs (Intel Xeon).", "Together these used 12 vCPU-minutes."]}}